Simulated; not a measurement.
{"formula": "Sn3N4", "space_group": "Fd-3m", "property": "lattice thermal conductivity", "of": {"temperature_K": 600}, "method": {"name": "the phonons' Boltzmann equation with three-phonon, four-phonon and isotope scattering, and wave-like tunnelling between branches, on forces from r²SCAN", "program": "The DFT code, phono3py 4.13 and FourPhonon 1.3, with our own scripts for the force constants", "known_error": "In our test of r²SCAN near 300 K on 44 crystals that are bonded in three dimensions, it lay typically 13% above single crystals' measured values and 50% above polycrystals', and one in ten was off by a factor of 2."}, "notes": ["The conductivity is a mean over directions, for the perfect lattice as it is at 0 K, whether or not that survives to this temperature.", "The force constants were fitted to the forces in 44 randomly displaced supercells, with Born charges found by perturbation theory with r²SCAN.", "The strongest bonds set the cubic forces' share, which says little of a loosely held atom.", "The carriers' medians are weighted by the heat that each mode carries, and that of the free path needn't be the product of the other two. These medians follow whichever modes still carry the heat, so more scattering can raise them.", "Branches are counted from the lowest at each wavevector.", "The phonons' mesh has 729 wavevectors, and a listed mode's share of the heat is that of all its equivalent wavevectors together. The modes nearest Γ also stand for the longer waves that the mesh misses, so their shares, and those of the lowest frequencies, depend on the mesh.", "Tunnelling between branches is in the conductivity, and is left out of the shares of the heat and of the medians.", "An element's sites are numbered in the order in which the structure lists them.", "Wavevectors q are in the reciprocal axes of the conventional cell.", "The values leave out spin–orbit coupling."], "structure": {"origin_choice": 2, "cell": {"a": 9.037}, "sites": [["Sn", "8a", 0.125, 0.125, 0.125], ["Sn", "16d", 0.5, 0.5, 0.5], ["N", "32e", 0.259, 0.259, 0.259]], "relaxed_in": "r²SCAN", "starting_structure": "a calculated one from the Materials Project"}, "values": {"conductivity_W_per_m_K": 19, "isotopically_pure_conductivity_W_per_m_K": 19, "conductivity_in_100_nm_grains_W_per_m_K": 8.5, "frequency_below_which_heat_is_carried_in_100_nm_grains_cm-1": {"50%": 92, "90%": 232}, "percent_of_heat_by_the_lowest_three_branches_in_100_nm_grains": 62, "lattice_thermal_diffusivity_mm2_per_s": 6.5, "isochoric_heat_capacity_MJ_per_m3_K": 2.88, "heat_carriers": {"median_free_path_nm": 120, "median_speed_km_per_s": 3.5, "median_lifetime_ps": 33, "percent_of_heat_capacity_that_carries_half_the_heat": 0.63}, "frequency_below_which_heat_is_carried_cm-1": {"50%": 68, "90%": 177}, "percent_of_heat_by_frequency_cm-1": {"0 to 25": 10, "25 to 50": 18, "50 to 75": 28, "75 to 100": 20, "100 to 125": 6, "125 to 150": 5, "150 to 175": 2, "175 to 200": 3, "200 to 225": 2, "225 to 250": 2, "over 250": 3}, "percent_of_heat_by_branch": {"1": 27, "2": 31, "3": 23, "4": 0, "5": 2, "6": 3, "7 to 42": 14}, "modes_that_carry_the_most_heat": [{"branch": 3, "at": "q = (1/9, 1/9, 1/9)", "equivalent_wavevectors": 8, "frequency_cm-1": 50, "speed_km_per_s": 7.0, "lifetime_ps": 78, "percent_of_heat": 9.3}, {"branch": 2, "at": "q = (1/9, 1/9, 1/9)", "equivalent_wavevectors": 8, "frequency_cm-1": 25, "speed_km_per_s": 3.4, "lifetime_ps": 180, "percent_of_heat": 5.1}, {"branch": 1, "at": "q = (1/9, 1/9, 1/9)", "equivalent_wavevectors": 8, "frequency_cm-1": 25, "speed_km_per_s": 3.4, "lifetime_ps": 180, "percent_of_heat": 5.1}, {"branch": 1, "at": "q = (2/9, 0, 0)", "equivalent_wavevectors": 6, "frequency_cm-1": 35, "speed_km_per_s": 4.1, "lifetime_ps": 150, "percent_of_heat": 4.4}, {"branch": 2, "at": "q = (2/9, 0, 0)", "equivalent_wavevectors": 6, "frequency_cm-1": 35, "speed_km_per_s": 4.1, "lifetime_ps": 150, "percent_of_heat": 4.4}, {"branch": 3, "at": "q = (1/3, 1/9, 1/9)", "equivalent_wavevectors": 24, "frequency_cm-1": 89, "speed_km_per_s": 6.2, "lifetime_ps": 20, "percent_of_heat": 4.0}, {"branch": 3, "at": "q = (2/9, 2/9, 0)", "equivalent_wavevectors": 12, "frequency_cm-1": 78, "speed_km_per_s": 6.3, "lifetime_ps": 34, "percent_of_heat": 3.8}, {"branch": 2, "at": "q = (1/3, 1/9, 1/9)", "equivalent_wavevectors": 24, "frequency_cm-1": 53, "speed_km_per_s": 3.6, "lifetime_ps": 52, "percent_of_heat": 3.6}], "heat_capacity_weighted_anharmonic_linewidth_percent_of_frequency": 1.6, "cubic_forces_at_classical_thermal_displacements_percent_of_harmonic": 19, "four_phonon_percent_of_heat_carrying_phonons_scattering": 5, "tunnelling_percent_of_conductivity": 3}, "ground_state": {"method": "r²SCAN", "program": "dft", "energy_above_hull_meV_per_atom": 89, "magnetic_order": "none"}, "notes_on_the_results": {"notes": ["The conductivity would be 6% higher without four-phonon scattering, and unchanged in the relaxation-time approximation.", "Our own correction for the longest sound waves, which phono3py's mesh samples poorly, gives 15% of the conductivity.", "The grains' walls are taken to scatter every phonon. The conductivity in grains includes 0.44 W/(m K) of tunnelling, which was calculated again with the walls' scattering added to the modes' widths.", "Tunnelling isn't calculated again for the mean values without four-phonon scattering and with one isotope of each element, but is held at 0.57 W/(m K).", "By the fitted force constants, the lowest optical mode at Γ is 106 cm⁻¹, with 96% of its kinetic energy on Sn (96% on Sn2); and the lowest mode of the waves that double the cell, at L, is 87 cm⁻¹, moving the atoms mostly across the wavevector, with 89% of its kinetic energy on Sn (73% on Sn2 and 16% on Sn1) and 11% on N. A mode can be low because its atoms are heavy, so these shares needn't show which atom is held most loosely.", "A separate calculation of its harmonic spectrum, by frozen waves, found no imaginary mode at its own wavevectors.", "The remaining notes are on the crystal's structure and ground state.", "At its size, the gap in r²SCAN is typically 20 to 40% too narrow, by our tests, and can be under half the real one."]}, "run_times": {"this_property": ["Drawing of randomly displaced supercells: 1 s on 4 vCPUs (Intel Xeon).", "r²SCAN single point, 40 runs: from 7 s (56 atoms, 9 k-points) to 25 s (70 atoms, 12 k-points) on 16 vCPUs (AMD EPYC), summing to 10 min.", "r²SCAN single point, 8 runs (42 atoms, 12 k-points): 17 to 25 s each on 4 vCPUs (AMD EPYC), summing to 2.6 min.", "r²SCAN DFPT permittivity and Born charges with their ground state (14 atoms, 5×5×5 k-mesh, 7×7×7 k-mesh for the density and further k-points of its own for the field's response): 28 s on 4 vCPUs (AMD EPYC 9R05).", "phono3py and FourPhonon, phonon Boltzmann transport with three-phonon scattering and randomly sampled four-phonon processes, after a fit of force constants to given forces (14 atoms, 729 three-phonon q-points): 87 s on 16 vCPUs (AMD EPYC).", "Together these used 3.2 vCPU-hours."]}}